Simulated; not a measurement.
{"formula": "Ba2Sr2Bi2S", "space_group": "I4/mmm", "property": "large polarons", "method": {"name": "r²SCAN+rVV10, by Fröhlich's model and Feynman's solution of it, from the band masses, the Born charges and the vibrations at Γ, with the response to a field in r²SCAN", "program": "dft", "known_error": "In our tests on six simple semiconductors and halides, the electrons' coupling lay within 20% of the value that follows from measurements in five (listed by Devreese, arXiv:cond-mat/0004497) and was half of it in CuCl (whose measured phonon we took from memory), and holes, edges of d or f bands and compounds of Pb, Bi or Po weren't tested."}, "notes": ["Spin–orbit coupling is left out. Where an edge is made of the levels of Bi, other than s levels, it can change that carrier's mass severalfold, and the other values change with the mass.", "Masses are in electron masses, at the polar phonons' energy from each band edge, and α is the Fröhlich coupling. The model leaves out short-range forces, which can trap a carrier whatever its α.", "Here k is in the reciprocal vectors of the cell that is given.", "The remaining notes are on the crystal's structure and ground state.", "The ground state's two gaps alone don't show whether spin–orbit coupling has inverted the bands.", "Without spin–orbit coupling, the gap in r²SCAN+rVV10 of a compound of Pb, Bi or Po can be far wider than the real one, as it is in PbTe and Bi₂Te₃.", "With spin–orbit coupling a gap in r²SCAN+rVV10 is usually too narrow, unless the bands are inverted, so it needn't be nearer the real one than the gap without."], "caution": "Some of these results are doubtful; see the notes after them.", "structure": {"cell": {"a": 5.515, "c": 18.292}, "sites": [["Ba", "4e", 0, 0, 0.1749], ["Sr", "4c", 0, 0.5, 0], ["Bi", "4e", 0, 0, 0.3694], ["S", "2a", 0, 0, 0]], "relaxed_in": "r²SCAN+rVV10", "starting_structure": "a calculated one from the Alexandria database"}, "values": {"electron_frohlich_coupling": null, "electron_polaron_binding_meV": null, "electron_polaron_mass_m_e": null, "hole_frohlich_coupling": null, "hole_polaron_binding_meV": null, "hole_polaron_mass_m_e": null, "mean_longitudinal_polar_phonon_meV": null}, "ground_state": {"method": "r²SCAN+rVV10", "program": "dft", "energy_above_hull_meV_per_atom": 17, "magnetic_order": "none"}, "notes_on_the_results": {"notes": ["A polar vibration is so soft that the coupling depends on small errors in the forces. The lowest polar one lies at 31 cm⁻¹, and its kinetic energy is 67% Ba and 27% Bi. Adding (2.5 meV)² to the square of each vibration's energy changes the coupling by more than our limit of 8%.", "ε∞ is 8.90 and ε₀ is 34.0, and 1/ε∞ − 1/ε₀, as a mean over directions, is 0.0812. The longitudinal polar modes that screen most lie between 5 and 22 meV. One mean stands for them only roughly. Of all this, only ε∞ counts as a value.", "Electrons, at the zone-boundary point k = (0, 0, 1): the conductivity mass is 0.25, and α uses ⟨√m⟩² = 0.28. Summed over the polar modes, α is 1.48, and with a mean phonon of 12 meV the length √(ħ/2mω) is 33.0 Å. The polaron is bound by 18.5 meV, and its mass is 0.35. With the band's anisotropy, the coupling is taken to add to the polaron's mass as α = 1.75 would in a round band. By direction and band, the masses run from about 0.18 to 0.94 or more, so one mass stands for them only roughly. None of these numbers for the electrons counts as a value, since they rest on that soft vibration.", "Holes, at a point near k = (0.06, 0.05, 0): the conductivity mass is 0.54, and α uses ⟨√m⟩² = 0.76. Summed over the polar modes, α is 2.53, and with a mean phonon of 12 meV the length √(ħ/2mω) is 20.6 Å. The polaron is bound by 31.0 meV, and its mass is 1.2. With the band's anisotropy, the coupling is taken to add to the polaron's mass as α = 3.73 would in a round band. By direction and band, the masses run from about 0.21 to 3.3 or more, so one mass stands for them only roughly. Another valley at the zone-boundary point k = (0, 0, 1), 0.11 eV further from the gap, is left out. None of these numbers for the holes counts as a value, since they rest on that soft vibration.", "With so narrow a calculated gap, ε∞ and a light band's mass can be far off, and the polarons' values with them."]}, "run_times": {"this_property": ["r²SCAN+rVV10 finite-difference Γ-point phonons with their ground state, 2 runs (7 atoms): 23 s (100 k-points) and 2.6 min (392 k-points) on 16 vCPUs.", "r²SCAN DFPT permittivity and Born charges with their ground state (7 atoms, 100 k-points, 600-point k-mesh for the density and further k-points of its own for the field's response): 72 s on 16 vCPUs (AMD EPYC).", "r²SCAN+rVV10 single point with band energies, 4 runs (7 atoms, 100 k-points): from 13 s (bands at 1 k-point) to 52 s (bands at 49 k-points) on 4 vCPUs (Intel Xeon), summing to 92 s.", "r²SCAN+rVV10 single point with band energies (7 atoms, 100 k-points, bands at 197 k-points): 14 s on 16 vCPUs (Intel Xeon).", "Together these used 76 vCPU-minutes."]}}